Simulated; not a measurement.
{"formula": "Mn2Co4GaSi", "space_group": "R-3m", "property": "surface energy and work function", "of": {"face": "(0 0 0 1)", "terminations": ["Co, with Mn at 0.74 Å beneath it as cut", "Ga, with Co at 0.87 Å beneath it as cut"]}, "method": {"name": "r²SCAN on a slab", "program": "dft", "known_error": "In our r²SCAN tests on four faces of Fe and Ni, work functions were 0.25 to 1.0 eV too low, and Fe's mean surface energy matched measurement; other magnets' are untested."}, "notes": ["The slab was started in the crystal's magnetic order, and no other was tried at the face.", "The surface stress is rough: in our test on one face of a metal, it went from 0.8 to 1.9 N/m with the mesh and the thickness.", "The moments are sizes, for each element's outermost atoms, however deep those lie. Each is within a sphere whose radius is about 0.4 of its atom's shortest bond, so a change in that bond at the face changes the value by that alone.", "The cut breaks 29.2 Co–Ga (2.46 to 2.49 Å), 21.9 Mn–Ga (2.81 Å) and 14.6 Mn–Co (2.48 Å) bonds per nm², for the two new faces together.", "The slab's two sides differ, so its energy and stress are their means, and any pair of numbers is in the order of the terminations.", "The slab is bare and stoichiometric. A learned potential (PET-OMat) chose its cut and starting positions, from which r²SCAN relaxed it, with its middle held. A reconstruction may have been missed, and no other thickness was tried.", "The remaining notes are on the crystal's structure and ground state.", "r²SCAN can give a metal moments that are too large, or that the real one lacks, and can choose the wrong order."], "values": {"mean_surface_energy_J_per_m2": 2.73, "work_function_eV": [4.02, 4.68], "mean_tensile_surface_stress_averaged_over_directions_N_per_m": 1.3, "outer_atoms_move_out_from_slab_middle_A": [{"Co": -0.07}, {"Ga": -0.13}], "moment_within_spheres_of_topmost_atoms_μB": [{"Co": 1.58, "Mn": 3.21}, {"Co": 0.21, "Mn": 2.86}], "their_moment_within_spheres_in_the_crystal_μB": [{"Co": 0.97, "Mn": 2.97}, {"Co": 0.97, "Mn": 2.97}]}, "structure": {"cell": {"a": 3.977, "c": 19.493}, "sites": [["Mn", "6c", 0, 0, 0.2506], ["Co", "6c", 0, 0, 0.1276], ["Co", "6c", 0, 0, 0.3781], ["Ga", "3a", 0, 0, 0], ["Si", "3b", 0, 0, 0.5]], "relaxed_in": "r²SCAN", "starting_structure": "a guess, made by putting other elements into another crystal's structure, and relaxing or resizing it with learned potentials", "slab": {"atoms": 16, "thickness_A": 13.0, "surface_cell": {"a": 3.98, "b": 3.98, "gamma": 120.0}}}, "ground_state": {"method": "r²SCAN", "program": "dft", "energy_above_hull_meV_per_atom": 0, "magnetic_order": "ferromagnetic"}, "notes_on_the_results": {"notes": ["Another cut of this face gives 2.67 J/m²."]}, "run_times": {"this_property": ["The learned potential PET-OMat, first guess at the structure, which DFT may not use (8 atoms): 10 s on 4 vCPUs (AMD EPYC).", "The learned potential PET-OMat, screening and relaxations of candidate slabs, 3 runs (at most 96 atoms): from 29 s (1 face) to 3.2 min (15 faces) on 16 vCPUs, summing to 4.8 min.", "r²SCAN relaxation in a fixed cell, 5 runs (spin-polarised, cell with vacuum): from 17 s (16 atoms, 100 k-points, 5 steps) to 7.0 min (64 atoms, 30 k-points, 8 steps) on 16 vCPUs, summing to 18 min.", "r²SCAN single point, 10 runs (spin-polarised): from 16 s (16 atoms, 196 k-points, cell with vacuum) to 7.2 min (32 atoms, 112 k-points, cell with vacuum) on 16 vCPUs, summing to 21 min.", "Together these used 12 vCPU-hours.", "These runs were for 5 cuts of its faces together."]}}